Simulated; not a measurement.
{"formula": "Mg2HfO4", "space_group": "C2/m", "property": "point defect", "of": {"defect": "interstitial H"}, "method": {"name": "DD-RSH-CAM supercell at one k-point, with the atoms held where r²SCAN left them after a search in PBEsol, and corrected for its size", "program": "VASP 6.6.1, with our DFT code for the band gap and the permittivities, and pydefect 0.10.1 for the correction", "known_error": "Hydrogen's levels were 0.13 eV from measured ones on average in eight semiconductors, though in wide gaps it came out deep where a shallow state is also seen."}, "notes": ["Charges from +1 to −1 were calculated, in a supercell of 63 atoms whose images lie 9.8 Å apart. There, at one mean-value k-point, away from Γ, VASP relaxed twelve defect structures with PBEsol, and then, with r²SCAN, the best at each charge that the defect held. A relaxation stops, often at its first step in the second functional, once it is predicted to gain under 4 meV more in the first or 8 meV in the second, and that gain is counted. One that runs out of steps may have up to 50 meV left. The size correction (after Kumagai and Oba) uses a static permittivity of 5.6 to 19.1 by axis.", "VASP then ran DD-RSH-CAM on four of the defect's structures and on the perfect cell, with the atoms held. Those are the states that were stable in r²SCAN or might become so, and the hybrid hasn't tested any other charge. The valence-band top is the perfect cell's highest level, moved by r²SCAN's step from its k-point to the true top, and the gap of 7.4 eV is DD-RSH-CAM's by our DFT code. These values leave out spin–orbit coupling, which hardly changes the ground state's gap. DD-RSH-CAM's share of exact exchange falls from 100% at short range to 31% at long range, which is the inverse of the crystal's electronic permittivity, and is half way between at 0.3 Å. Where a band edge is made of d levels whose shell isn't full, DD-RSH-CAM's gap can be far too wide: by 1 to 3 eV in the monoxides from MnO to NiO (Liu et al., 2020, J. Phys.: Condens. Matter 32, 015502). In our tests it is 0.7 eV too wide in TiO₂, whose shell is empty, and in LiCoO₂, whose cobalt has no moment, it is 6.5 eV where HSE06 gives 4.2.", "Only its likeliest places were calculated, so a lower one may have been missed. Only the nearest neighbours are listed, so longer bonds may be left out.", "The remaining notes are on the crystal's structure and ground state.", "The gap in r²SCAN is typically 20 to 30% too narrow, by our tests."], "values": {"host_band_gap_eV": 7.43, "stable_charges": [1, -1], "transition_levels": [{"charges": "+1/-1", "above_valence_band_eV": 5.32, "below_conduction_band_eV": 2.11}]}, "structure": {"cell": {"a": 10.979, "b": 3.302, "c": 5.133, "beta": 106.39}, "sites": [["Mg", "4i", 0.3538, 0, 0.4777], ["Hf", "2a", 0, 0, 0], ["O", "4i", 0.1628, 0, 0.3217], ["O", "4i", 0.4478, 0, 0.2057]], "relaxed_in": "r²SCAN", "starting_structure": "a calculated one from the Alexandria database"}, "ground_state": {"method": "r²SCAN", "program": "our DFT code", "energy_above_hull_meV_per_atom": 90, "magnetic_order": "none"}, "notes_on_the_results": {"notes": ["As the Fermi level rises through the gap, the defect's charge goes from +1 to −1. (+1/−1) lies 5.32 eV above the valence-band top and 2.11 eV below the conduction-band bottom. It takes more than one electron at once (negative U), and there the charge 0 lies 1.42 eV higher.", "Counting from the valence-band top, the study from r²SCAN's energies, in HSE06's gap of 5.5 eV, has (+1/−1) at 3.82 eV. That puts (+1/−1) 1.66 eV below HSE06's conduction-band bottom.", "At a charge of +1, it has 1 O at 0.98 Å. At a charge of −1, it has 1 Hf at 1.96 Å, 2 Mg at 2.07 Å and 2 O at 2.29 Å."]}, "run_times": {"this_property": ["Our DFT code, r²SCAN DFPT permittivity and Born charges with their ground state (7 atoms, 120 k-points, further k-points of its own for the field's response): 9 s on 16 vCPUs (AMD EPYC).", "Our DFT code, RPA@r²SCAN dielectric matrix at one q-point with its ground state (7 atoms, 6 k-points, 801 empty bands, 150 eV screening cutoff): 11 s on 4 vCPUs (AMD EPYC).", "Our DFT code, DD-RSH-CAM single point (7 atoms, 72 k-points): 13 s on 16 vCPUs (AMD EPYC).", "Our DFT code, DD-RSH-CAM's screened stand-in single point with band energies (7 atoms, 72 k-points, bands at 1 k-point): 20 s on 16 vCPUs (AMD EPYC).", "Our DFT code, r²SCAN single point (7 atoms, 120 k-points): 6 s on 4 vCPUs (AMD EPYC).", "Our DFT code, HSE06 single point with band energies (7 atoms, 72 k-points, bands at 1 k-point): 24 s on 16 vCPUs (AMD EPYC).", "Our DFT code, r²SCAN single point with band energies (7 atoms, 225 k-points, bands at 4 k-points): 8 s on 4 vCPUs (AMD EPYC).", "Our DFT code, r²SCAN DFPT Γ-point phonons, permittivity and Born charges with their ground state (7 atoms, 120 k-points, further k-points of its own for the field's response): 14 s on 16 vCPUs (AMD EPYC).", "pydefect, finite-size charge corrections, 17 runs: 2 to 3 s each on 4 vCPUs (AMD EPYC), summing to 47 s.", "Its runs, timed or not, include those on the perfect crystal, and the semilocal search for the defect's structures."]}}